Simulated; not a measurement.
{"fragment": "Cu(P(CH3)3)Cp", "formula": "CuPC8H14", "abbreviations": {"Cp": "cyclopentadienyl, C5H5"}, "face": "θ-CuAl₂(001)", "about": "Part of a network of reactions for the thermal atomic layer deposition of CuAl2 on itself. The slab was cut from the crystal at rev-vdW-DF2's lattice (a = 6.044, c = 4.870 Å), and is 7.1 Å thick, with its lowest 55% of atoms held and Al outermost. In rev-vdW-DF2 it had the lowest surface energy of 29 endings of 9 low-index faces that aren't polar, each in its smallest cell, at chemical potentials midway between those of the film's equilibria with its two neighbouring solids. In rev-vdW-DF2's tests of this slab with Cl, CO and an adatom, a finer k-mesh than the energies' moved an energy of adsorption by up to 0.07 eV (5.8%), a wider cell (where the site was the same) by 0.02 eV (1.8%), and more held layers by 0.10 eV (8.0%), where the percentages are of those energies' mean size. The film is taken to be this form of the crystal, though it may grow in another, or be amorphous.", "method": "Plane-wave PAW DFT. rev-vdW-DF2 made the structures and vibrations, from starts that learned potentials proposed, and r²SCAN+rVV10, optB88-vdW and RPBE are single points on those structures. optB88-vdW is close kin to rev-vdW-DF2, so their agreement shows little, and RPBE has no dispersion, so it binds large fragments too weakly. A star marks what is adsorbed. Each fragment is alone in its cell on a clean face, where a film that grows is crowded and rough. Energies are electronic, with no zero-point energy unless they say so. The slab is Al80Cu30, with its lowest 60 atoms held, in a cell of 1.83 nm² by 25 Å, with a dipole correction. Its k-mesh is 2×2 shifted for structures and 3×3 for energies, which are extrapolated from a Gaussian smearing of 0.2 eV. Each energy had a search for lower electronic states. rev-vdW-DF2's also tested for a magnet, and the other methods have spin only where it found one. Free molecules and solids were relaxed in rev-vdW-DF2 too, in cells and meshes of their own, and each method has one cutoff for them and the slab. Atoms count as bonded within 1.22 times the sum of their covalent radii plus 0.1 Å, and hollows of different stacking aren't told apart. Wavenumbers are with the slab held still, so by the reduced mass the stretch of a bond to one of its atoms is too low, by up to about half where that atom is much the lighter.", "search": "The learned potential PET-MAD relaxed 112 starts, which were made by bringing the free molecule down onto the face, so a form that lies behind a barrier isn't among them. It then tried 96 changes to the lowest. Another learned potential relaxed 144 more starts. DFT relaxed 5 of the proposed structures.", "known_errors": ["Against 9 binding energies of H, O and small molecules on Ru, Rh and Ir, derived from measurements, the mean absolute error was 0.33 eV (29% of the mean size) in rev-vdW-DF2, 0.49 (43%) in r²SCAN+rVV10, 0.33 (29%) in optB88-vdW and 0.29 (25%) in RPBE. In rev-vdW-DF2, all of them were too strong. RPBE's error is mostly that of NH₃ and two alkanes, which it binds too weakly or not at all. In rev-vdW-DF2, 7 differences between them of over 0.2 eV (0.61 on average) were 25% off, and 100% had the right sign. So rev-vdW-DF2 missed our pass mark (0.2 eV and 25%, with differences under 50% off and 85% right in sign). Trends between faces are barely tested. No measured case had a halogen, a precursor or a large ligand, or was on Mo or a compound.", "In all 26 whole reactions that were checked against tabulated enthalpies (of metal halides, carbonyls and RuO₄), all four methods put the way from the gaseous precursor to the film too far uphill, by a mean 1.6 to 1.9 eV a molecule (47% to 57% of the mean size). Their spread doesn't show this error, and how it's shared among the steps is unknown.", "A random 75 early fragments were searched again, about three times as hard and from another seed. In rev-vdW-DF2 that found a state over 0.1 eV lower (3% of a mean formation energy) in 6 of them, by at most 0.8 eV. The larger ones among them had had about 50 to 65 starts on PET-MAD, where later ones have 112."], "adsorption_energy_eV": {"reaction": "Cu(P(CH3)3)Cp(g) → Cu(P(CH3)3)(Cp)*", "rev-vdW-DF2": -1.77, "r²SCAN+rVV10": -1.78, "optB88-vdW": -1.93, "RPBE": -0.47, "range": "1.46 eV, 98% of their mean size (0.16 eV without RPBE)", "signs": "agree"}, "formation_energy_eV": {"reaction": "Cu(solid) + 8 CH4(g) + PH3(g) → Cu(P(CH3)3)(Cp)* + 10.5 H2(g)", "rev-vdW-DF2": 5.94, "r²SCAN+rVV10": 6.79, "optB88-vdW": 5.76, "RPBE": 8.13, "range": "2.37 eV, 36% of their mean size (1.03 eV without RPBE)", "signs": "agree"}, "desorption": {"about": "Whole, by detailed balance with an ideal gas, assuming that every collision sticks with no barrier, on 15 sites a nm². It may react sooner. The adsorbate's atoms vibrate harmonically on a rigid slab, with imaginary modes and those under 50 cm⁻¹ raised to that, which understates the entropy of what is loosely bound.", "°C": [200, 300, 400], "rev-vdW-DF2_zero_point_change_on_adsorbing_eV": -0.01, "free_energy_of_adsorption_at_10_Pa_eV": {"rev-vdW-DF2": [-0.38, -0.09, 0.18], "r²SCAN+rVV10": [-0.39, -0.11, 0.17], "optB88-vdW": [-0.54, -0.26, 0.02]}, "log10_rate_constant_per_s": {"rev-vdW-DF2": [-0.3, 2.9, 5.0], "r²SCAN+rVV10": [-0.4, 2.7, 4.9], "optB88-vdW": [-2.0, 1.4, 3.8], "range": [1.7, 1.5, 1.2]}, "unbound_at_this_structure_or_too_weakly_bound_for_a_rate_in": ["RPBE"]}, "in_rev-vdW-DF2": {"bonded": "Cu to 3 Al; C to 1 Al", "bonds_to_the_slab_Å": {"Cu1–Al(s)": [2.46, 2.46, 2.59], "C17–Al(s)": [2.22]}, "own_bonds_Å": {"Cu1–P6": 2.3, "C2–P6": 1.83, "P6–C7": 1.84, "P6–C11": 1.83, "C15–C17": 1.45, "Cu1–C19": 2.34, "C17–C19": 1.46, "C19–C21": 1.41, "C15–C23": 1.39, "C21–C23": 1.43}, "bader_charge_e": -1.2, "bader_charges_e": {"Cu1": -0.68, "C2": -0.53, "P6": 1.51, "C7": -0.51, "C11": -0.55, "C15": -0.08, "C17": -0.43, "C19": -0.13, "C21": -0.1, "C23": -0.05}, "work_function_eV": {"clean": 4.06, "with_it": 3.37}, "largest_move_of_a_slab_atom_Å": 0.42, "wavenumbers_cm-1": "28 46 51 61 82 90 104 107 125 132 147 157 185 198 209 218 219 228 248 257 319 574 600 642 689 702 712 716 735 763 773 816 820 823 831 864 929 931 934 978 985 1045 1054 1095 1227 1261 1268 1288 1294 1357 1385 1392 1399 1406 1407 1415 1424 1453 2925 2934 2945 3001 3015 3020 3022 3027 3038 3043 3079 3098 3112 3126", "poses_and_their_eV_above_it_on_the_structures_mesh": [["Cu to 3 Al; C to 1 Al", 0.0], ["Cu to 3 Al; C to 1 Al", 0.03], ["Cu to 3 Al; C to 1 Al", 0.06], ["Cu to 3 Al; C to 1 Al", 0.35]], "structure_Å": "Cu1 0.00 0.00 1.91; C2 -2.64 0.06 4.13; H3 -2.30 -0.94 4.45; H4 -3.15 0.55 4.97; H5 -3.34 -0.07 3.30; P6 -1.21 1.05 3.56; C7 -0.27 1.36 5.11; H8 0.21 0.44 5.47; H9 0.51 2.11 4.92; H10 -0.95 1.75 5.89; C11 -1.96 2.69 3.28; H12 -2.43 3.06 4.21; H13 -2.73 2.62 2.50; H14 -1.19 3.41 2.95; C15 2.95 -2.53 2.76; H16 3.70 -3.28 2.52; C17 3.11 -1.10 2.58; H18 4.08 -0.61 2.68; C19 1.92 -0.49 3.15; H20 1.88 0.55 3.44; C21 1.06 -1.53 3.56; H22 0.13 -1.44 4.11; C23 1.69 -2.78 3.28; H24 1.26 -3.76 3.46; Al(s) 0.20 -1.55 0.01; Al(s) -1.87 0.54 0.20; Al(s) 1.12 1.15 0.04; Al(s) 3.27 -1.14 0.37"}, "run_times": ["a search for a fragment's poses with the learned potential PET-MAD (134 atoms): 1,659 s on 16 vCPUs (Intel Xeon).", "relaxations with a learned potential, and not DFT (134 atoms): 31 s on one shared H100.", "rev-vdW-DF2 relaxation of a slab, 6 runs (110 to 134 atoms): 31 to 654 s each on 16 vCPUs (AMD EPYC, Intel Xeon).", "rev-vdW-DF2 single point on a slab, with a search for lower electronic states, 3 runs (110 to 134 atoms): 31 to 436 s each on 16 vCPUs (AMD EPYC).", "r²SCAN+rVV10 single point on a slab, with a search for lower electronic states, 2 runs (110 to 134 atoms): 165 to 225 s each on 16 vCPUs (AMD EPYC).", "optB88-vdW single point on a slab, with a search for lower electronic states, 2 runs (110 to 134 atoms): 66 to 256 s each on 16 vCPUs (AMD EPYC, Intel Xeon).", "RPBE single point on a slab, with a search for lower electronic states, 2 runs (110 to 134 atoms): 41 to 68 s each on 16 vCPUs (AMD EPYC).", "rev-vdW-DF2 force constants of an adsorbate by finite differences in the DFT code, 4 runs (134 atoms): 778 to 996 s each on 16 vCPUs (AMD EPYC)."]}